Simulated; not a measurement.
{"formula": "Ni2(SO4)3", "space_group": "R-3", "property": "electric field gradients and quadrupole couplings", "method": {"name": "r²SCAN+U (U = 2.4 eV on Ni)", "program": "our DFT code", "known_error": "In our tests on 74 crystals, none a known magnet or with a U, 83 quadrupole couplings lay typically 10% from the measured ones, but small ones can be far off, and in four salts with nearly degenerate d orbitals Fe's Mössbauer splittings were mostly 1.6 to 3 times too large."}, "notes": ["The gradients are for atoms at rest. Vzz is the tensor's principal value of largest size. A coupling is the size of eQVzz/h, for the isotope's tabulated quadrupole moment Q (Stone, IAEA, INDC(NDS)-0833, 2021). A site's number counts its element's sites in the structure's order.", "The gradients are those of the magnetic state, whose order, uneven filling of the orbitals or slight distortion can give a site a gradient or an asymmetry that the structure's symmetry forbids. Where it makes a site's atoms differ, the largest is given. An NQR line leaves out the hyperfine field of that order, which would split it.", "The remaining notes are on the crystal's structure and ground state.", "In our tests on oxides of divalent Mn or Ni, the gap in r²SCAN with a U was mostly too narrow, by up to 1.8 eV.", "r²SCAN+U can choose the wrong magnetic order, or give one to a crystal that really has none."], "caution": "Some of these results are doubtful; see the notes after them.", "values": {"sites": {"Ni1": {"Vzz_1e21_V_per_m2": 0.4, "asymmetry": 0.0, "isotope": "61Ni", "quadrupole_coupling_size_MHz": 1.57, "highest_NQR_line_MHz": 0.786}, "Ni2": {"Vzz_1e21_V_per_m2": -0.31, "asymmetry": 0.0, "isotope": "61Ni", "quadrupole_coupling_size_MHz": 1.23, "highest_NQR_line_MHz": 0.615}, "S": {"Vzz_1e21_V_per_m2": 1.77, "asymmetry": 0.2, "isotope": "33S", "quadrupole_coupling_size_MHz": 2.96, "highest_NQR_line_MHz": 1.49}, "O1": {"Vzz_1e21_V_per_m2": 13.6, "asymmetry": 0.09, "Vzz_axis": "towards a neighbouring S", "isotope": "17O", "quadrupole_coupling_size_MHz": 8.43, "highest_NQR_line_MHz": 2.52}, "O2": {"Vzz_1e21_V_per_m2": 11.7, "asymmetry": 0.3, "Vzz_axis": "towards a neighbouring S", "isotope": "17O", "quadrupole_coupling_size_MHz": 7.22, "highest_NQR_line_MHz": 2.13}, "O3": {"Vzz_1e21_V_per_m2": -13.6, "asymmetry": 0.96, "Vzz_axis": "at 90° to its shortest bond (to S)", "isotope": "17O", "quadrupole_coupling_size_MHz": 8.4, "highest_NQR_line_MHz": 2.24}, "O4": {"Vzz_1e21_V_per_m2": 13.7, "asymmetry": 0.33, "Vzz_axis": "towards a neighbouring S", "isotope": "17O", "quadrupole_coupling_size_MHz": 8.5, "highest_NQR_line_MHz": 2.5}}}, "structure": {"cell": {"a": 8.071, "c": 22.181}, "sites": [["Ni", "6c", 0, 0, 0.1417], ["Ni", "6c", 0, 0, 0.3451], ["S", "18f", 0.0079, 0.2955, 0.2509], ["O", "18f", 0.0178, 0.2166, 0.193], ["O", "18f", 0.0457, 0.8293, 0.0849], ["O", "18f", 0.0884, 0.8588, 0.7022], ["O", "18f", 0.0987, 0.8708, 0.3981]], "relaxed_in": "r²SCAN+U (U = 2.4 eV on Ni)", "starting_structure": "a calculated one from the Materials Project"}, "ground_state": {"method": "r²SCAN+U", "program": "our DFT code", "energy_above_hull_meV_per_atom": 79, "magnetic_order": "antiferromagnetic"}, "notes_on_the_results": {"notes": ["By Löwdin's projections, O1's p orbital along the axis of Vzz holds 1.47 electrons, and the two across it 1.77 each on average; O3's p orbital along the axis of Vzz holds 1.85 electrons, and the two across it 1.54 each on average; O4's p orbital along the axis of Vzz holds 1.45 electrons, and the two across it 1.76 each on average. These counts move charge from anions to cations, so they compare only between sites with like neighbours, and to about 0.03 electron. In our tests such counts followed large changes of a gradient, but not always those of about 10%.", "The gradient at Ni1 and Ni2 is less sure than the known error says. In our repeats of gradients over 0.3 × 10²¹ V/m² that passed our other checks, our DFT code's and VASP's sizes differed by over a quarter at 17 of 48 sites of Ni and 12 of 44 of Ir, against 4% of all others.", "Where the asymmetry is near 1, Vzz's sign and axis say little.", "The remaining notes are on the crystal's structure and ground state.", "Learned potentials relaxed some other structures of this formula and put them higher, and DFT didn't calculate them, so one may still be lower.", "The electrons with a U may settle in several states, and this is the lowest that a search found in this cell."]}, "run_times": {"this_property": ["Our DFT code, r²SCAN+U single point with electric field gradients (34 atoms, 100 k-points, spin-polarised): 70 s on 16 vCPUs (AMD EPYC).", "Our DFT code, r²SCAN+U single point (34 atoms, 100 k-points, spin-polarised): 78 s on 16 vCPUs (AMD EPYC).", "Together these used 39 vCPU-minutes."]}}